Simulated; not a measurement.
{"formula": "Ba5Ga5As", "space_group": "P-6m2", "property": "plasma frequency and Fermi velocity", "method": {"name": "r²SCAN", "program": "The DFT code and BoltzTraP2 26.3.1", "known_error": "In our tests on 28 metals, its plasma frequencies missed the measured ones by 13% in the median and were mostly too high, most of all in the magnets Fe and FeSn, at 1.7 and 2.6 times the measured."}, "notes": ["BoltzTraP2 interpolated the bands from 150 irreducible k-points. The sums over the Fermi surface are at 300 K, without spin–orbit coupling. The plasma frequency is Drude's, unscreened. All electrons are taken to have one mean free path λ, which isn't calculated. Correlations that make electrons heavier are left out."], "caution": "Some of these results are doubtful; see the notes after them.", "structure": {"cell": {"a": 5.915, "c": 10.775}, "sites": [["Ba", "1a", 0, 0, 0], ["Ba", "2h", "1/3", "2/3", 0.3202], ["Ba", "2i", "2/3", "1/3", 0.2144], ["Ga", "2g", 0, 0, 0.3223], ["Ga", "3k", 0.8197, 0.1803, 0.5], ["As", "1c", "1/3", "2/3", 0]], "relaxed_in": "r²SCAN", "starting_structure": "a calculated one, made by putting other elements into a structure from the Materials Project or the Crystallography Open Database and relaxing it with the learned potential PET-OMat"}, "values": {"plasma_frequency_eV": 1.25, "rms_fermi_velocity_1e5_m_per_s": 2.83, "resistivity_times_mean_free_path_1e-16_ohm_m2": 94.2, "lowest_plasma_frequency_eV": 1.11, "highest_plasma_frequency_eV": 1.31, "resistivity_times_mean_free_path_along_best_axis_1e-16_ohm_m2": 88.1, "resistivity_times_mean_free_path_along_worst_axis_1e-16_ohm_m2": 109}, "ground_state": {"method": "r²SCAN", "program": "dft", "energy_above_hull_meV_per_atom": 42, "magnetic_order": "none"}, "notes_on_the_results": {"notes": ["The plasma frequency is 1.31 eV in the ab plane and 1.11 along c, with a root mean square of 1.25. On their own k-mesh, these sums have 0.22 states per eV and atom at the Fermi level.", "The resistivity times λ is 88.1 × 10⁻¹⁶ Ω m² in the ab plane and 109 along c, with a harmonic mean of 94.2.", "In this method it has few carriers, whose number rests on a slight overlap of the bands, so these figures are only rough."]}, "run_times": {"this_property": ["r²SCAN single point with band energies (11 atoms, 196 k-points, bands at 30 k-points): 27 s on 4 vCPUs (AMD EPYC).", "r²SCAN single point with band energies, 4 runs (11 atoms, 196 k-points): from 16 s (bands at 150 k-points) to 37 s (bands at 320 k-points) on 16 vCPUs (AMD EPYC), summing to 1.8 min.", "BoltzTraP2, band interpolation and Boltzmann transport, 3 runs (11 atoms, 5 bands): from 2 s (30 irreducible k-points) to 3 s (150 irreducible k-points) on 4 vCPUs (AMD EPYC), summing to 8 s.", "Together these used 32 vCPU-minutes."]}}